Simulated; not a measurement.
{"formula": "La2Pd4InAl3", "space_group": "P-4m2", "property": "Bader charges", "method": {"name": "r²SCAN, with Bader's analysis of the density", "program": "our DFT code", "known_error": "In our tests on over 100 crystals, our DFT code's and VASP's mean charges of an element differed by 0.01 e in the median, and by about 0.3 e at most, in perchlorates, where our DFT code's match a calculation with all the electrons."}, "notes": ["Sites are numbered by element in the order of the structure's list, and are given only where an element's atoms differ by 0.05 e or more.", "A Bader charge is not an oxidation state: in a salt it's usually smaller, and in an alloy it also counts how the atoms share the space.", "Our own script averages the atoms' charges, and gives any maximum of the density on a bond between two like atoms of a non-metal or metalloid to those atoms.", "Electrons between the atoms, as in an electride, count as an atom's unless the density has a maximum there."], "values": {"mean_charges_e": {"La": 1.58, "Pd": -1.82, "In": 0.12, "Al": 1.33}, "charges_of_unlike_sites_e": {"Pd1": -1.72, "Pd2": -1.73, "Pd3": -1.92, "Al1": 0.99, "Al2": 1.51}, "mean_basin_volumes_Å3": {"La": 22.4, "Pd": 26.9, "In": 20.6, "Al": 10.6}}, "structure": {"cell": {"a": 4.486, "c": 10.176}, "sites": [["La", "2g", 0, 0.5, 0.2426], ["Pd", "1a", 0, 0, 0], ["Pd", "1b", 0.5, 0.5, 0], ["Pd", "2g", 0, 0.5, 0.6428], ["In", "1c", 0.5, 0.5, 0.5], ["Al", "1d", 0, 0, 0.5], ["Al", "2g", 0, 0.5, 0.886]], "relaxed_in": "r²SCAN", "starting_structure": "a calculated one from the Alexandria database"}, "ground_state": {"method": "r²SCAN", "program": "our DFT code", "energy_above_hull_meV_per_atom": 43, "magnetic_order": "none"}, "run_times": {"this_property": ["Our DFT code, r²SCAN single point with Bader charges (10 atoms, 432 k-points): 43 s on 4 vCPUs (AMD EPYC)."]}}